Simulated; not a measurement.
{"material": "amorphous SiO₂/largely crystalline HfO₂ with an oxide layer of 50% Po and 50% Y, at 3.6×10¹⁴ cations/cm²", "family": "thinner and thicker dipole layers between amorphous silica and largely crystalline hafnia", "design": {"dopant": "Y", "codopant": "Po", "share": 50, "cations": 4}, "added_cations_1e14_per_cm2": {"Po": 1.81, "Y": 1.81}, "method": "Learned potentials made this structure. NEP89 quenched the two films, and PET-MAD relaxed them, and then, with every mass set to 25 u, melted the middle of the stack at 5000 K, held it at 3200 K for 4.5 ps, cooled it to 1400 K in 9 ps and then to 100 K, and relaxed it. r²SCAN at 500 eV (PAW, Γ point, dipole correction) then relaxed it for up to 12 steps, towards 0.12 eV/Å. Atoms tagged 0 stayed where the potentials put them, and those tagged 2 moved as one body. The undoped stacks' and crystalline oxides' values were calculated beforehand in the DFT code, with the same PAW files. A threshold shift is the vacuum step of a blank, which is the same stack with a layer of HfO₂, less this stack's. The blank's layer has as many cations as this one. What HSE06 adds to the blank is taken from a blank with eight. No cell was tested for whether bonds still join the silica to the hafnia.", "check_against_measurements": "At this dose the method failed its check. With La, Al and Y, mean shifts from the blank were 0.165 V off, where predicting no shift gives 0.166, though the three came out in the measured order. From the stack with no layer, which wasn't the check's zero, they were 0.05 V off. The measured values were interpolated or scaled from other doses, and the other elements and quantities are unchecked at this one. No measured shift was compared for Po. Measured with Y alone, in other stacks: −0.14 V for 0.1 nm of its oxide, and −0.22 V for 0.7 nm (Zheng et al., IEEE Transactions on Electron Devices, 2022).", "limits": "There is no silicon channel, gate metal or fixed charge, and the layer was put at the interface by hand. The potentials have no explicit long-range electrostatics. PET-MAD's energies favour large dipoles more than r²SCAN's do, so it probably exaggerates differences between layers. The slab's free faces can set its gap. The melt's height is fixed by an assumed volume for each oxide, which the added thickness mostly repeats.", "note": "This is one small glass. Its step scatters from glass to glass by 0.6 to 1.2 V, depending on the layer, so only the mean of many is a prediction. A state's shares are as the DFT code divides it among the atoms, and another division would give other shares.", "zero_of_the_shifts": "The blank only adds HfO₂ to HfO₂, which should shift nothing, yet its vacuum step lies 0.21 ± 0.05 V from that of the stack with no layer, for an unknown cause. So the zero of these shifts is unsure by about that much, and those from the blank were mostly more negative than the measured ones.", "threshold_shift_of_all_cells_V": {"mean": -0.517, "standard_error": 0.073, "cells": 127, "mean_from_the_stack_with_no_layer": -0.297}, "r2SCAN": {"vacuum_step_hafnia_less_silica_eV": -1.304, "slab_gap_eV": 2.219, "highest_filled_state_shares": {"O": 0.95, "Si": 0.0, "Hf": 0.05, "Y": 0.0, "Po": 0.0}, "lowest_empty_state_shares": {"O": 0.46, "Si": 0.02, "Hf": 0.02, "Y": 0.0, "Po": 0.5}, "threshold_shift_V": -0.514, "largest_force_left_eV_per_angstrom": 0.117, "dopants": {"Po": {"effective_coordination_number": 3.29, "oxygen_bond_angstrom": 2.04, "share_of_its_oxygens_on_Si": 0.29, "share_of_its_oxygens_on_Hf": 0.57}, "Y": {"effective_coordination_number": 6.13, "oxygen_bond_angstrom": 2.287, "share_of_its_oxygens_on_Si": 0.36, "share_of_its_oxygens_on_Hf": 0.73}}, "Si_O_Si_bridges": 43, "oxygens_on_one_Si": 10, "O_O_bonds": 0}, "structure_from_the_learned_potentials": {"cell_angstrom": [10.5, 10.5, 28.0], "elements": "O O O Si O O Si Si O O O O O O Si O O Si Si O O O Si O O Si Si Si Si O O O Si Si O O O O O O O O O Si O Si O O O O O O Si Si Si O Si O Si O Si O O Si O Si Si O O O O O O O Hf Hf O O O Hf O O O Hf O Hf Hf O O O O Hf O Hf O O Hf O Hf O Hf O O Hf O Hf O O O O O O Hf O O O O Hf Hf Hf O O O O O Hf O Hf O O O Hf Hf Hf O O Hf O Hf O O O O O O O O O Y Po Y O Po O O", "tags": "01010100010011000111100111110000001010000111001100110011100000001111001121211112211112222111111121111222212212222111221122211112121121122122112111111111111", "positions_angstrom": [[1.491, 1.993, 8.719], [0.327, 4.651, 12.391], [9.067, 2.102, 5.213], [2.111, 8.891, 11.341], [9.126, 8.83, 7.371], [4.784, 10.314, 11.052], [10.117, 4.784, 8.095], [3.852, 3.66, 6.382], [1.049, 8.034, 7.437], [5.535, 8.289, 9.709], [8.272, 7.332, 5.37], [5.706, 0.946, 7.94], [7.558, 2.13, 9.618], [0.274, 10.241, 8.515], [5.2, 6.271, 6.996], [8.322, 10.027, 5.175], [3.523, 3.583, 7.942], [0.762, 0.78, 9.613], [10.478, 5.214, 13.92], [2.808, 3.535, 15.632], [9.203, 8.696, 12.506], [2.605, 4.09, 5.47], [10.39, 8.672, 8.373], [2.93, 1.468, 12.173], [9.082, 6.302, 11.366], [8.594, 2.104, 10.867], [6.091, 9.413, 10.703], [9.741, 4.834, 11.193], [1.323, 4.971, 5.844], [8.034, 4.657, 5.567], [4.728, 7.453, 5.991], [4.507, 6.543, 8.444], [7.152, 0.854, 8.691], [3.943, 8.838, 6.286], [3.001, 7.993, 10.268], [4.949, 4.838, 6.292], [10.301, 4.734, 9.68], [9.481, 3.463, 7.391], [6.614, 1.457, 5.494], [8.233, 0.871, 7.472], [0.058, 4.29, 5.105], [7.201, 10.148, 9.754], [5.474, 2.074, 12.11], [4.105, 7.983, 9.083], [1.112, 4.947, 7.472], [1.286, 8.006, 5.825], [0.846, 0.559, 14.47], [2.664, 4.039, 10.357], [4.82, 10.1, 5.86], [6.773, 6.34, 7.258], [8.654, 3.658, 11.359], [9.768, 8.111, 9.723], [9.26, 3.594, 5.774], [5.319, 1.043, 6.35], [2.847, 2.876, 9.212], [3.099, 4.577, 13.161], [6.729, 1.717, 13.094], [9.29, 6.03, 7.455], [9.034, 8.709, 5.746], [0.013, 8.662, 5.097], [8.076, 6.075, 6.374], [2.578, 8.879, 5.436], [1.52, 6.485, 5.347], [8.101, 0.973, 5.849], [6.652, 8.792, 12.032], [4.28, 1.314, 11.326], [9.754, 7.78, 11.302], [3.961, 1.894, 9.854], [3.565, 8.89, 7.866], [4.25, 2.17, 5.954], [6.81, 7.04, 14.24], [1.617, 10.283, 10.606], [6.851, 5.437, 22.197], [8.126, 2.342, 16.974], [4.139, 5.674, 22.297], [3.282, 8.808, 18.6], [2.559, 9.096, 12.84], [0.276, 1.892, 20.111], [6.436, 0.384, 14.009], [4.256, 1.771, 22.336], [8.163, 0.322, 22.339], [6.203, 9.01, 15.711], [7.276, 4.163, 18.988], [5.077, 0.245, 15.703], [4.316, 6.55, 15.161], [6.92, 7.364, 21.51], [1.357, 3.63, 20.728], [5.217, 7.387, 22.73], [10.437, 3.554, 22.316], [10.049, 1.491, 10.462], [0.918, 8.712, 16.171], [6.46, 3.402, 17.157], [3.385, 0.957, 14.928], [1.192, 3.917, 17.06], [8.216, 1.412, 19.918], [0.99, 6.497, 14.183], [9.513, 9.144, 22.132], [9.532, 10.361, 17.634], [3.656, 5.532, 18.524], [2.321, 5.697, 16.961], [9.428, 1.734, 18.204], [7.979, 8.122, 22.903], [8.266, 6.247, 20.366], [9.129, 5.174, 21.891], [5.646, 2.02, 20.903], [6.976, 5.014, 13.854], [2.67, 2.18, 21.255], [4.849, 5.461, 20.482], [9.886, 4.149, 17.887], [2.285, 5.086, 21.734], [2.934, 0.063, 22.496], [8.438, 9.077, 20.422], [6.341, 3.942, 20.749], [6.471, 4.953, 15.84], [3.559, 9.875, 20.233], [2.145, 4.087, 18.949], [10.212, 6.834, 22.376], [4.128, 9.0, 21.966], [9.598, 8.521, 17.014], [7.435, 8.879, 13.865], [4.586, 3.721, 22.811], [5.447, 0.081, 22.457], [7.974, 3.361, 21.795], [7.995, 1.299, 12.143], [10.288, 7.183, 18.361], [8.944, 5.791, 18.544], [1.674, 10.047, 18.745], [9.34, 1.866, 21.673], [9.033, 8.758, 15.077], [0.161, 0.416, 22.284], [2.552, 7.112, 19.433], [5.975, 7.063, 16.219], [6.783, 0.181, 20.831], [2.723, 5.514, 14.98], [8.894, 5.388, 13.952], [2.832, 7.414, 22.192], [1.642, 0.284, 20.763], [4.693, 7.224, 17.865], [1.249, 6.891, 20.985], [5.754, 8.835, 20.563], [5.556, 1.666, 16.843], [10.497, 5.207, 20.331], [0.791, 8.86, 21.099], [4.84, 4.084, 18.114], [0.856, 7.817, 11.614], [5.749, 5.048, 12.211], [0.804, 1.993, 17.312], [0.476, 4.237, 15.099], [0.597, 8.804, 13.955], [3.869, 5.35, 11.51], [1.7, 0.182, 16.566], [7.89, 7.003, 17.252], [2.07, 2.151, 13.912], [3.77, 9.802, 16.959], [6.992, 3.001, 14.001]]}, "structure_after_r2SCAN": {"cell_angstrom": [10.5, 10.5, 28.0], "elements": "O O O Si O O Si Si O O O O O O Si O O Si Si O O O Si O O Si Si Si Si O O O Si Si O O O O O O O O O Si O Si O O O O O O Si Si Si O Si O Si O Si O O Si O Si Si O O O O O O O Hf Hf O O O Hf O O O Hf O Hf Hf O O O O Hf O Hf O O Hf O Hf O Hf O O Hf O Hf O O O O O O Hf O O O O Hf Hf Hf O O O O O Hf O Hf O O O Hf Hf Hf O O Hf O Hf O O O O O O O O O Y Po Y O Po O O", "tags": "01010100010011000111100111110000001010000111001100110011100000001111001121211112211112222111111121111222212212222111221122211112121121122122112111111111111", "positions_angstrom": [[1.491, 1.993, 8.719], [0.389, 4.64, 12.373], [9.067, 2.102, 5.213], [2.144, 8.9, 11.331], [9.126, 8.83, 7.371], [4.796, 10.29, 11.046], [10.117, 4.784, 8.095], [3.852, 3.66, 6.382], [1.049, 8.034, 7.437], [5.562, 8.278, 9.696], [8.272, 7.332, 5.37], [5.706, 0.946, 7.94], [7.569, 2.128, 9.62], [0.272, 10.237, 8.529], [5.2, 6.271, 6.996], [8.322, 10.027, 5.175], [3.523, 3.583, 7.942], [0.774, 0.782, 9.615], [10.571, 5.204, 13.912], [2.933, 3.562, 15.586], [9.24, 8.71, 12.49], [2.605, 4.09, 5.47], [10.39, 8.672, 8.373], [2.982, 1.492, 12.195], [9.125, 6.3, 11.395], [8.614, 2.109, 10.863], [6.112, 9.402, 10.698], [9.779, 4.833, 11.202], [1.323, 4.971, 5.844], [8.034, 4.657, 5.567], [4.728, 7.453, 5.991], [4.507, 6.543, 8.444], [7.152, 0.854, 8.691], [3.943, 8.838, 6.286], [3.036, 7.992, 10.272], [4.949, 4.838, 6.292], [10.312, 4.738, 9.677], [9.481, 3.463, 7.391], [6.614, 1.457, 5.494], [8.233, 0.871, 7.472], [0.058, 4.29, 5.105], [7.213, 10.147, 9.75], [5.522, 2.058, 12.059], [4.125, 7.989, 9.077], [1.112, 4.947, 7.472], [1.286, 8.006, 5.825], [0.924, 0.568, 14.473], [2.728, 4.015, 10.375], [4.82, 10.1, 5.86], [6.773, 6.34, 7.258], [8.686, 3.66, 11.359], [9.763, 8.092, 9.712], [9.26, 3.594, 5.774], [5.319, 1.043, 6.35], [2.861, 2.86, 9.211], [3.143, 4.665, 13.111], [6.75, 1.715, 13.076], [9.29, 6.03, 7.455], [9.034, 8.709, 5.746], [0.013, 8.662, 5.097], [8.076, 6.075, 6.374], [2.578, 8.879, 5.436], [1.52, 6.485, 5.347], [8.101, 0.973, 5.849], [6.687, 8.785, 12.022], [4.299, 1.297, 11.314], [9.784, 7.781, 11.296], [3.963, 1.853, 9.832], [3.565, 8.89, 7.866], [4.25, 2.17, 5.954], [6.917, 7.031, 14.218], [1.653, 10.295, 10.6], [6.97, 5.471, 22.182], [8.258, 2.378, 16.962], [4.258, 5.708, 22.282], [3.421, 8.829, 18.618], [2.602, 9.09, 12.826], [0.399, 1.928, 20.088], [6.462, 0.38, 13.986], [4.375, 1.805, 22.321], [8.282, 0.356, 22.324], [6.285, 9.0, 15.7], [7.402, 4.18, 18.97], [5.158, 0.231, 15.708], [4.44, 6.526, 15.129], [7.04, 7.398, 21.495], [1.476, 3.664, 20.712], [5.336, 7.421, 22.714], [10.556, 3.588, 22.301], [10.067, 1.49, 10.467], [0.979, 8.694, 16.136], [6.573, 3.398, 17.147], [3.472, 0.972, 14.943], [1.335, 3.924, 17.069], [8.338, 1.442, 19.897], [1.044, 6.513, 14.156], [9.632, 9.178, 22.117], [9.658, 10.384, 17.61], [3.79, 5.549, 18.521], [2.448, 5.718, 16.948], [9.56, 1.759, 18.19], [8.099, 8.156, 22.888], [8.385, 6.281, 20.35], [9.248, 5.208, 21.875], [5.765, 2.055, 20.888], [7.051, 5.015, 13.854], [2.789, 2.215, 21.239], [4.968, 5.495, 20.467], [10.037, 4.167, 17.875], [2.404, 5.121, 21.718], [3.053, 0.097, 22.481], [8.557, 9.112, 20.406], [6.46, 3.977, 20.733], [6.592, 4.955, 15.838], [3.691, 9.937, 20.219], [2.284, 4.105, 18.935], [10.331, 6.868, 22.361], [4.248, 9.035, 21.951], [9.677, 8.531, 17.006], [7.487, 8.885, 13.858], [4.705, 3.755, 22.796], [5.566, 0.116, 22.441], [8.093, 3.395, 21.78], [8.036, 1.307, 12.15], [10.388, 7.205, 18.343], [9.067, 5.796, 18.542], [1.796, 10.033, 18.737], [9.46, 1.9, 21.658], [9.084, 8.792, 15.067], [0.28, 0.45, 22.268], [2.684, 7.129, 19.424], [6.092, 7.055, 16.219], [6.902, 0.215, 20.815], [2.811, 5.55, 14.971], [8.981, 5.324, 13.966], [2.951, 7.448, 22.177], [1.762, 0.319, 20.748], [4.823, 7.223, 17.848], [1.368, 6.926, 20.97], [5.873, 8.869, 20.548], [5.692, 1.638, 16.842], [10.61, 5.233, 20.305], [0.91, 8.894, 21.084], [4.963, 4.083, 18.124], [0.888, 7.828, 11.579], [5.794, 5.031, 12.201], [0.94, 2.0, 17.285], [0.612, 4.238, 15.08], [0.628, 8.834, 13.948], [3.952, 5.33, 11.471], [1.781, 0.152, 16.571], [7.998, 7.001, 17.234], [2.146, 2.139, 13.951], [3.864, 9.787, 16.946], [6.983, 2.997, 13.996]]}, "run_times": ["melt and quench of 2 cells with the learned potential PET-MAD, 64 runs (155 atoms): 2,011 to 4,575 s each on 4 vCPUs (AMD EPYC, Intel Xeon).", "r²SCAN relaxation, 128 runs (155 atoms): 317 to 1,698 s each on 16 vCPUs (AMD EPYC, Intel Xeon).", "HSE06 single point, 4 runs (155 atoms): 602 to 861 s each on 16 vCPUs (AMD EPYC)."]}